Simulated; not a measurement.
{"formula": "SrSO4", "space_group": "Pnma", "property": "point defect", "of": {"defect": "interstitial O"}, "method": {"name": "r²SCAN supercell at one k-point, searched from several starting structures in PBEsol, relaxed in VASP, given its energies by single points in our DFT code, corrected for its size, and set against HSE06's band edges", "program": "VASP 6.6.1 for the supercells' structures, with our DFT code for their energies, our DFT code for the band edges and the permittivity, and pydefect 0.10.1 for the correction", "known_error": "This sort of defect wasn't checked systematically, but donors' levels deeper than 0.1 eV were 0.4 eV from measured ones on average, and anion vacancies' 0.6 eV; formation energies were 0.5 eV off for Schottky and Frenkel pairs, nearly all in halides, and a like calculation of neutral oxygen vacancies was 0.8 eV off. All those tests but the oxygen vacancies' had VASP's energies for the supercells, and not our DFT code's. The cells weren't relaxed again in our DFT code, which would usually change the energies only slightly. A capture's relaxation and emission peak are more sensitive to that."}, "notes": ["Charges from +2 to −2 were calculated, in a supercell of 96 atoms whose images lie 10.8 Å apart. There, at one mean-value k-point, away from Γ, VASP relaxed 16 defect structures with PBEsol, and then, with r²SCAN, the best at each charge that the defect held. A relaxation stops, often at its first step in the second functional, once it is predicted to gain under 4 meV more in the first or 8 meV in the second, and that gain is counted. One that runs out of steps may have up to 50 meV left. The size correction (after Kumagai and Oba) uses a static permittivity of 8 to 38 by axis.", "The remaining notes are on the crystal's structure and ground state.", "The gap in r²SCAN is typically 20 to 30% too narrow, by our tests."], "caution": "Some of these results are doubtful; see the notes after them.", "structure": {"cell": {"a": 8.361, "b": 5.353, "c": 6.883}, "sites": [["Sr", "4c", 0.1838, 0.25, 0.1572], ["S", "4c", 0.0629, 0.25, 0.6842], ["O", "4c", 0.1952, 0.25, 0.542], ["O", "4c", 0.4057, 0.25, 0.9095], ["O", "8d", 0.0781, 0.0249, 0.8104]], "relaxed_in": "r²SCAN", "starting_structure": "a measured one from the Crystallography Open Database"}, "values": {"host_band_gap_eV": 8.09, "stable_charges": [2, 1, 0, -2], "transition_levels": [{"charges": "+2/+1", "above_valence_band_eV": 0.6, "below_conduction_band_eV": 7.49}, {"charges": "+1/0", "above_valence_band_eV": 1.51, "below_conduction_band_eV": 6.58}, {"charges": "0/-2", "above_valence_band_eV": 3.62, "below_conduction_band_eV": 4.48}], "formation_energy_with_fermi_level_at_valence_band_top_eV": {"+2": 1.46, "+1": 2.06, "0": 3.57, "-1": 7.35, "-2": 10.81}, "formation_energy_with_fermi_level_in_mid_gap_eV": 2.71, "growth_for_these_energies": {"favours_the_defect": "most", "chemical_potentials_from_elements_at_0_K_eV": {"O": -1.1}, "in_equilibrium_with": ["O₂ gas at 1000 K and 1 bar"]}, "opposite_growth": {"chemical_potentials_from_elements_at_0_K_eV": {"O": -2.4}, "in_equilibrium_with": ["solid SrS from the Materials Project"], "adds_to_formation_energy_eV": 1.3}, "unpaired_electrons": {"+2": 0, "+1": 1, "0": 0, "-2": 0}, "capture_of_a_carrier": {"charge_before": 0, "captures": "electron", "zero_phonon_line_eV": 4.32, "relaxation_energy_eV": null, "mean_phonon_energy_meV": null, "huang_rhys_factor": null, "classical_barrier_to_nonradiative_capture_eV": null, "emission_peak_if_radiative_eV": null, "emission_width_at_300_K_eV": null}}, "ground_state": {"method": "r²SCAN", "program": "our DFT code", "energy_above_hull_meV_per_atom": 0, "magnetic_order": "none"}, "notes_on_the_results": {"notes": ["Aligned by the mean electrostatic potential, HSE06's valence-band top lies 0.84 eV below r²SCAN's, and its conduction-band bottom 0.30 eV above r²SCAN's, whose gap is 6.96 eV with the supercell's settings. Unless it is said below, a deep level stays put while those edges move, so its depth changes by that edge's shift.", "The formation energies and levels are from single points in our DFT code with r²SCAN, at the same k-point, on the structures that VASP relaxed: the perfect cell's and the defect's at charges of +2, +1, 0, −1 and −2. The elements' energies are our DFT code's too, as the chemical potentials are. The structures, the spins, the orbitals that decide which states count and the relaxation that follows a capture are VASP's. So are r²SCAN's own gap and band edges above, and the energy by which the perfect crystal traps a carrier, which therefore compares only roughly with the energies here.", "The level (0/−2) takes more than one electron at once (negative U), and there the charge −1 lies 0.16 eV higher.", "At a charge of −2, it has 1 S at 1.66 Å and 2 Sr at 2.52 Å, and one O atom has moved 1.1 Å away from it. At a charge of 0, it has 1 O at 1.48 Å, and one O atom has moved 0.7 Å away from it. At a charge of +1, with one unpaired electron and 61% of the atoms' spin on one O, it has 1 O at 1.34 Å. At a charge of +2, it has 2 O at 1.40 to 1.52 Å.", "From its element at 0 K, whatever else that would form, it costs 1.10 eV less.", "At a charge of 0 the defect can capture an electron from the conduction-band bottom, which frees 4.32 eV. The energy that the atoms then give to phonons is uncertain, since before they move the captured carrier may lie partly in a band, so it isn't given, and nor is what follows from it. Any error in HSE06's gap passes into these energies. This capture is at the level (0/−1), 3.78 eV above the valence-band top and 4.32 eV below the conduction-band bottom. That isn't among the levels above, since the state at a charge of −1 misses being stable by 0.16 eV where it comes nearest. In that state, with one unpaired electron and 91% of the atoms' spin on two O, it has 1 S at 1.74 Å and 1 O at 1.99 Å, and one O atom has moved 1.0 Å away from it. The electron is taken from its band's edge, though by this method it first traps itself in this crystal, by 1.93 eV, which would lower the zero-phonon line by as much.", "O₂ is taken as no richer than at 1000 K and 1 bar, and all else is at 0 K. With the Fermi level less than 2.69 eV below the conduction-band bottom its energy is below zero, so it would form until it had pushed the Fermi level back.", "The level (+2/+1) lies inside r²SCAN's own valence band, and would leave the gap if it moved with that edge to HSE06's. By this method, the last hole at a charge of +2 is bound hardly more deeply, if at all, than one that traps itself in the perfect crystal, which gains 1.08 eV with its self-interaction avoided. So it may belong or pass to the host, and that charge may not be stable. Each charge's spin was chosen at a k-point that splits degenerate levels, and in PBEsol unless another came close there, so a higher one may be the true one. Only its likeliest places were calculated, so a lower one may have been missed. Only the nearest neighbours are listed, so longer bonds may be left out. HSE06 often makes so wide a gap too narrow, by a few tenths of an eV or, in the widest, by over 2 eV, so levels may lie further from one edge or both than is given, and one just inside the true gap may be missed. The edges' error also passes into the formation energies of charged states, and of those with a shallow or localised carrier.", "Another form of this crystal is 2 meV per atom lower, so this one may be unstable to a distortion that this supercell can't hold."]}, "run_times": {"this_property": ["Our DFT code, r²SCAN single point (24 atoms, 36 k-points): 10 s on 4 vCPUs (AMD EPYC).", "Our DFT code, HSE06 single point with band energies (24 atoms, 24 k-points, bands at 3 k-points): 70 s on 16 vCPUs (AMD EPYC).", "Our DFT code, r²SCAN single point with band energies (24 atoms, 90 k-points, bands at 4 k-points): 19 s on 4 vCPUs (AMD EPYC).", "Our DFT code, r²SCAN DFPT Γ-point phonons, permittivity and Born charges with their ground state (24 atoms, 36 k-points, further k-points of its own for the field's response): 47 s on 16 vCPUs (AMD EPYC).", "pydefect, finite-size charge corrections, 17 runs: 2 to 3 s each on 4 vCPUs (AMD EPYC), summing to 47 s.", "Our DFT code, r²SCAN single point, 6 runs (1 k-point): from 26 s (97 atoms, charged cell) to 52 s (96 atoms) on 4 vCPUs (Intel Xeon), summing to 3.8 min.", "Its runs, timed or not, include those on the perfect crystal, and any on an element, but not those behind its hull of competing phases."]}}